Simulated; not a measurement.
{"material": "Two layers of BN, parallel, at −1% biaxial strain", "series": ["Two layers of BN, parallel: the biaxial strain changes"], "method": "Plane-wave PAW DFT in VASP, with static nuclei and a dipole correction, for a free-standing stack. It's relaxed in r²SCAN+rVV10 at 550 eV and 15×15 k-points, and again in each of rev-vdW-DF2, optB86b-vdW and LDA, on that method's own lattice. The lattice is the lone layer's, with the stated strain (positive is tensile). HSE06-D3(BJ) gives single points on the r²SCAN+rVV10 structures, at 450 eV and 12×12 k-points. Levels are generalised Kohn–Sham ones, on the mesh and the lines of symmetry, or for HSE06 on its mesh and at the main method's edges and valleys. Spin–orbit coupling is left out unless it's named, and starts with spin were tried in r²SCAN+rVV10. Each layer's type of structure is assumed, and it may never have been made in that form. The whole upper layer is shifted along the cell's long diagonal, and at each shift only its mean place in the plane is held. Each stacking keeps its symmetry, which in the hollows is threefold. Barriers and stresses are read from a Fourier series through those energies and slopes. Real bilayers switch by moving their walls, so the barrier gives no coercive field. The FFT grids are set by hand, so that compared runs share them, and VASP warns wherever one is under its accurate size.", "definitions": "In the eclipsed stacking the facing anions lie over each other, and the hollow ones are a third and two thirds of the cell's long diagonal from it. A stacking's letters are its planes' sites from the bottom, with capitals for the anions and a space between layers. Two layers are parallel if the sites run the same way from the first plane of each to its second. The binding energy is against the layers alone on the same lattice, per area of one interface, and a spacing is between the facing planes of atoms. The potential's step is the electrostatic potential in the vacuum above less that below, and so is positive where the dipole points up. An electron's vacuum level is that much higher below than above. The polarisation is the dipole per area, which is ε₀ times the step. The moved electrons are those that cross the middle of a gap as the layers are put together.", "known_errors": ["Against measurements, r²SCAN+rVV10's mean absolute error, as a share of their mean, is 16% for the steps of BN's and four dichalcogenides' parallel stacks of 2 to 6 layers (chiefly Wang et al., arXiv:2108.07659, and Cao et al., arXiv:2407.20303; 14 values, mostly too low; 18% in changes between like cases, with 13 of 16 the right way; mark met); 2.8% for a BN bilayer's steps up to 1.7 GPa (arXiv:2609.30491; 5 values, mostly too high; 13% in changes between like cases, with 10 of 10 the right way; mark met); 6% for the splittings at K between the layers of WSe₂ (2 values; 36% in changes between like cases, with 1 of 1 the right way; mark met); 7% for bilayers' shear modes (10 values, mostly too low; 29% in changes between like cases, with 4 of 4 the right way; mark met); 6% for their breathing modes (7 values, mostly too low; 48% in changes between like cases, with 5 of 5 the right way; mark met); 51% for a shear wall's width in WS₂ (Weston et al., arXiv:1911.12664, who don't define it; 1 value, too high; mark missed); 0.3% for hexagonal layers' lattice constants, against their bulk crystals' (11 values, mostly too high; 2.2% in changes between like cases, with 53 of 53 the right way; mark met); 1.6% for the distances between layers' middles, against their bulk crystals' (13 values, mostly too high; 3.4% in changes between like cases, with 67 of 67 the right way; mark met). The marks are our own, and were set beforehand.", "Barriers and binding energies weren't checked against measurements. In an early sample of these bilayers, the bridge's energy differs from the RPA's by 6% (40 cases, and 30% at worst) in r²SCAN+rVV10, and by 77% (40 cases, mostly above, and 124% at worst) in HSE06-D3(BJ). Neither the RPA nor HSE06-D3(BJ) has its own spacings, on which that energy depends steeply.", "The LDA has no long-range dispersion. Its binding energies in an early sample of bilayers differ from r²SCAN+rVV10's by 34% (144 cases, mostly below, and 50% at worst).", "In an early sample, Quantum ESPRESSO differs from VASP by 7% (47 cases, mostly below, and at worst −9.9 against +1.9 mV) in the step, and 11% (56 cases, mostly below, and 18% at worst) in the bridge's energy. Each such percentage is the sum of the differences' sizes over the sum of the values'. A later case can differ by more than the sample's worst.", "A Janus layer's own step differs between the codes through Quantum ESPRESSO's potentials, which were made for PBE. In one MoSSe layer its step is 11% under VASP's with PseudoDojo's and 5% over with SG15's, while harder potentials move VASP's by under 2%.", "Band edges and gaps weren't checked against measurements. These methods' gaps, HSE06's included, are usually under a free layer's quasiparticle gap."], "layers_from_the_bottom": [{"layer": "BN", "structure": "a flat honeycomb", "r²SCAN+rVV10": {"own_lattice_constant_A": 2.498, "strain_percent": -1.0, "size_of_its_own_step_V": 0.0}}], "symmetry": "The two hollow stackings are each other's mirror images, with the same energy and opposite dipoles. So only the first is listed, and the bridge and the eclipsed stacking have no vertical dipole.", "lattice_constant_A": {"r²SCAN+rVV10": 2.473, "rev-vdW-DF2": 2.484, "optB86b-vdW": 2.485, "LDA": 2.465}, "binding_energy_in_the_lower_hollow_meV_per_A2": {"r²SCAN+rVV10": 20.03, "LDA": 10.37}, "stackings": {"first hollow": {"sites": "Ab Bc", "spacing_A": {"r²SCAN+rVV10": 3.29, "rev-vdW-DF2": 3.282, "optB86b-vdW": 3.265, "LDA": 3.224}, "potential's_step_mV": {"r²SCAN+rVV10": 109.5, "rev-vdW-DF2": 127.1, "optB86b-vdW": 132.6, "LDA": 143.2, "HSE06-D3(BJ)": 103.7}, "upward_force_left_on_the_upper_layer_eV_per_A_per_cell": {"HSE06-D3(BJ)": 0.017}, "electrons_moved_up_1e12_per_cm2": {"r²SCAN+rVV10": [-2.86]}, "rise_of_the_mean_potential_at_the_atoms_between_the_layers_mV": {"r²SCAN+rVV10": 107.2, "rev-vdW-DF2": 123.3, "rev-vdW-DF2 with spin–orbit coupling": 123.3, "optB86b-vdW": 128.7, "LDA": 139.3, "HSE06": 101.4}, "shear_mode_of_rigid_layers_per_cm": {"r²SCAN+rVV10": 35.8, "rev-vdW-DF2": 34.3, "optB86b-vdW": 35.3, "LDA": 36.7}, "breathing_mode_of_rigid_layers_per_cm": {"r²SCAN+rVV10": 87.8, "rev-vdW-DF2": 85.8, "optB86b-vdW": 88.0, "LDA": 81.8}, "note_on_the_edges": "In rev-vdW-DF2, rev-vdW-DF2 with spin–orbit coupling, optB86b-vdW and HSE06 the conduction edge is a shallow state at Γ, which may reach far into the vacuum and so depend on its width. The vdW-DFs' are left out there, since their potential is noisy in the vacuum.", "gap_eV": {"r²SCAN+rVV10": 5.164, "LDA": 4.384, "HSE06": 5.724}, "valence_and_conduction_edges_against_the_vacuum_above_eV": {"r²SCAN+rVV10": [-5.935, -0.771], "LDA": [-5.95, -1.566], "HSE06": [-6.474, -0.751]}, "their_places": {"r²SCAN+rVV10": ["K, with 100% and 0% on the layers from the bottom", "M, with 39% and 61% on the layers from the bottom"], "HSE06": ["K, with 100% and 0% on the layers from the bottom", "Γ, with 43% and 57% on the layers from the bottom"]}}, "bridge": {"sites": "midway between the hollows", "energy_over_the_first_hollow_meV_per_cell": {"r²SCAN+rVV10": 4.33, "LDA": 4.43, "HSE06-D3(BJ)": 3.4}, "spacing_A": {"r²SCAN+rVV10": 3.328, "LDA": 3.271}, "upward_force_left_on_the_upper_layer_eV_per_A_per_cell": {"HSE06-D3(BJ)": 0.017}}, "eclipsed": {"sites": "Ab Ab", "energy_over_the_first_hollow_meV_per_cell": {"r²SCAN+rVV10": 27.37, "rev-vdW-DF2": 25.09, "optB86b-vdW": 26.51, "LDA": 25.4, "HSE06-D3(BJ)": 21.62}, "spacing_A": {"r²SCAN+rVV10": 3.566, "rev-vdW-DF2": 3.552, "optB86b-vdW": 3.536, "LDA": 3.569}, "upward_force_left_on_the_upper_layer_eV_per_A_per_cell": {"HSE06-D3(BJ)": 0.009}}}, "sliding_between_the_hollows": {"change_in_the_step_from_the_first_to_the_second_mV": {"r²SCAN+rVV10": -219.0, "rev-vdW-DF2": -254.2, "optB86b-vdW": -265.3, "LDA": -286.4, "HSE06-D3(BJ)": -207.5}, "half_the_change_in_polarisation_pC_per_m": {"r²SCAN+rVV10": 0.97, "rev-vdW-DF2": 1.125, "optB86b-vdW": 1.174, "LDA": 1.268, "HSE06-D3(BJ)": 0.918}, "methods_agree_on_that_change's_sign": "yes", "barrier_from_the_lower_hollow_meV_per_cell": {"r²SCAN+rVV10": 4.33, "LDA": 4.43}, "barrier_from_the_lower_hollow_meV_per_A2": {"r²SCAN+rVV10": 0.817, "LDA": 0.841}, "largest_shear_stress_out_of_the_lower_hollow_MPa": {"r²SCAN+rVV10": 285.0, "rev-vdW-DF2": 259.0, "optB86b-vdW": 273.0, "LDA": 295.0}}, "lone_wall_between_opposite_domains": {"model": "These are worked out from each method's sliding curve and the layer's stiffness, by the continuum Frenkel–Kontorova model of two flat sheets that share the strain, and not from a cell with a wall in it. A shear wall runs along the slip, and a tensile one across it. The width is the slip over its steepest gradient.", "layer's_C11_and_C12_N_per_m": {"r²SCAN+rVV10": [324.7, 77.5], "rev-vdW-DF2": [309.0, 76.3], "optB86b-vdW": [308.2, 76.3], "LDA": [318.5, 84.0]}, "shear_wall's_energy_eV_per_nm": {"r²SCAN+rVV10": 0.747, "rev-vdW-DF2": 0.697, "optB86b-vdW": 0.715, "LDA": 0.738}, "shear_wall's_width_nm": {"r²SCAN+rVV10": 6.94, "rev-vdW-DF2": 7.07, "optB86b-vdW": 6.87, "LDA": 6.64}, "tensile_wall's_energy_eV_per_nm": {"r²SCAN+rVV10": 1.211, "rev-vdW-DF2": 1.135, "optB86b-vdW": 1.165, "LDA": 1.216}, "tensile_wall's_width_nm": {"r²SCAN+rVV10": 11.24, "rev-vdW-DF2": 11.52, "optB86b-vdW": 11.21, "LDA": 10.94}}, "r²SCAN+rVV10_along_the_long_diagonal": {"shift_from_the_eclipsed_stacking_A": [0.0, 0.714, 1.428, 1.785, 2.142], "energy_meV_per_cell": [27.37, 14.93, 0.0, 2.38, 4.33], "spacing_A": [3.566, 3.43, 3.29, 3.311, 3.328], "potential's_step_mV": [0.0, 26.0, 109.5, 75.1, 0.0]}, "r²SCAN+rVV10_structure_in_the_first_hollow": {"cell_A": [[2.1416, -1.2365, 0.0], [2.1416, 1.2365, 0.0], [0.0, 0.0, 18.0]], "fractional_positions": {"N": "0.0000 0.0000 0.4086; 0.3333 0.3333 0.5914", "B": "0.3333 0.3333 0.4087; 0.6667 0.6667 0.5913"}}, "run_times": ["r²SCAN+rVV10 relaxation in VASP, 8 runs (2 to 4 atoms): 37 to 341 s each on 8 vCPUs (AMD EPYC, Intel Xeon).", "r²SCAN+rVV10 relaxation in VASP, 4 runs (4 atoms): 213 to 358 s each on 16 vCPUs (AMD EPYC, Intel Xeon).", "r²SCAN+rVV10 single point and bands in VASP (4 atoms): 95 s on 16 vCPUs (AMD EPYC).", "r²SCAN+rVV10 single points in VASP (4 atoms): 313 s on 8 vCPUs (Intel Xeon).", "rev-vdW-DF2 relaxation in VASP, 10 runs (2 to 4 atoms): 19 to 234 s each on 8 vCPUs (AMD EPYC, Intel Xeon).", "rev-vdW-DF2 single point and bands in VASP (4 atoms): 37 s on 8 vCPUs (AMD EPYC).", "rev-vdW-DF2 single point and bands with spin–orbit coupling in VASP (4 atoms): 187 s on 16 vCPUs (AMD EPYC).", "rev-vdW-DF2 single points in VASP (4 atoms): 198 s on 8 vCPUs (Intel Xeon).", "optB86b-vdW relaxation in VASP, 10 runs (2 to 4 atoms): 30 to 262 s each on 8 vCPUs (AMD EPYC, Intel Xeon).", "optB86b-vdW single point and bands in VASP (4 atoms): 76 s on 8 vCPUs (Intel Xeon).", "optB86b-vdW single points in VASP (4 atoms): 157 s on 8 vCPUs (AMD EPYC).", "LDA relaxation in VASP, 10 runs (2 to 4 atoms): 9 to 169 s each on 8 vCPUs (AMD EPYC).", "LDA single point and bands in VASP (4 atoms): 31 s on 8 vCPUs (AMD EPYC).", "LDA single points in VASP (4 atoms): 123 s on 8 vCPUs (AMD EPYC).", "HSE06-D3(BJ) single point in VASP, 3 runs (4 atoms): 162 to 229 s each on 32 vCPUs (AMD EPYC, Intel Xeon).", "r²SCAN+rVV10 single points with spin in VASP (4 atoms): 194 s on 8 vCPUs (AMD EPYC).", "r²SCAN+rVV10 single points of the layers, together and alone, in VASP (4 atoms): 186 s on 8 vCPUs (AMD EPYC)."]}